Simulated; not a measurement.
{"formula": "TbNbO4", "space_group": "C2/c", "property": "dielectric response", "method": {"name": "r²SCAN perturbation theory, at 0 K", "program": "our DFT code", "known_error": "In our tests against measurements, in r²SCAN, electronic permittivities under 5, in transition metals' compounds, were typically 10% off (4 crystals), and static ones under 20 were 4% off (85, mostly measured at room temperature); in oxides with 4f in the core, three electronic ones were within 7% and four static ones under 30 were 1 to 22% off."}, "notes": ["The indices and the reflectance, at normal incidence, hold well below the gap and above the vibrations, and the polarisability is by Clausius and Mossotti's relation. A single permittivity is a mean over directions, and the single index and the reflectance follow from the mean electronic permittivity. The principal indices are listed lowest first, and the birefringence is their spread.", "Tensors have x along a and y in the plane of a and b, and a Born tensor is that of the atom at its site's listed position, with a row for each direction of the field. An element's sites are numbered in the structure's order.", "The listed frequencies are harmonic, at Γ and transverse, with each degenerate set given once. Stability away from Γ wasn't calculated.", "The remaining notes are on the crystal's structure and ground state.", "Tb is calculated as trivalent, with its 4f electrons held in the core, so their moment and levels are left out. Its PAW file is pslibrary's, regenerated with an added f projector that was set by agreement with VASP.", "Tb's filled 4f level can really lie above the anions' bands, and narrow the gap greatly.", "The gap in r²SCAN is usually too narrow, unless a real 4f level lies inside it."], "values": {"static_permittivity": 19.5, "electronic_permittivity": 4.49, "ionic_permittivity": 15.0, "refractive_index": 2.12, "principal_refractive_indices": [2.073, 2.095, 2.187], "birefringence": 0.114, "reflectance_below_the_gap": 0.129, "electronic_polarisability_Å3_per_formula_unit": 9.56, "static_permittivity_tensor": [[25.2, 0, -7.0], [0, 13.1, 0], [-7.0, 0, 20.2]], "electronic_permittivity_tensor": [[4.61, 0, -0.2], [0, 4.3, 0], [-0.2, 0, 4.56]], "born_charges_e": [{"site": "Tb", "mean": 4.32, "tensor": [[4.54, 0, -0.1], [0, 3.96, 0], [0.39, 0, 4.44]]}, {"site": "Nb", "mean": 5.44, "tensor": [[5.62, 0, -0.5], [0, 5.21, 0], [-1.05, 0, 5.49]]}, {"site": "O1", "mean": -2.43, "tensor": [[-3.31, 0.98, 0.35], [0.95, -2.46, -0.52], [0.4, -0.43, -1.51]]}, {"site": "O2", "mean": -2.45, "tensor": [[-1.77, 0.07, -0.05], [-0.05, -2.12, -0.66], [-0.07, -0.69, -3.45]]}], "infrared_active_frequencies_cm-1": [143, 156, 171, 187, 202, 239, 282, 341, 379, 447, 537, 587, 632, 660, 791], "permittivity_that_each_adds": [6.37, 0.17, 1.65, 0.48, 0.73, 1.73, 0.02, 0.59, 0.49, 0.49, 0.05, 1.02, 0.46, 0.74, 0.03], "other_optical_frequencies_cm-1": [119, 121, 129, 180, 189, 219, 240, 327, 329, 339, 376, 422, 435, 462, 661, 685, 702, 812], "highest_polar_longitudinal_frequency_cm-1": 843}, "structure": {"cell": {"a": 7.106, "b": 11.018, "c": 5.104, "beta": 131.81}, "sites": [["Tb", "4e", 0, 0.1284, 0.25], ["Nb", "4e", 0, 0.6081, 0.25], ["O", "8f", 0.1593, 0.2898, 0.6612], ["O", "8f", 0.2466, 0.4675, 0.1997]], "relaxed_in": "r²SCAN", "starting_structure": "a calculated one from the Materials Project"}, "ground_state": {"method": "r²SCAN", "program": "our DFT code", "energy_above_hull_meV_per_atom": 0, "magnetic_order_without_4f_moments": "none"}, "notes_on_the_results": {"notes": ["Of the 15.0 that the ions add to the mean permittivity, 6.37 comes from the vibration at 143 cm⁻¹ (kinetic energy 85% O and 11% Nb), 1.73 from that at 239 cm⁻¹ (90% O) and 1.65 from that at 171 cm⁻¹ (89% O and 10% Tb). The polar vibrations' mean frequency, weighted by what each adds and taken over inverse squares, is 182 cm⁻¹.", "The lowest optical vibration's kinetic energy is 80% Tb and 17% Nb, and the highest one's 96% O.", "The structure's symmetry forbids piezoelectricity."]}, "run_times": {"this_property": ["Our DFT code, r²SCAN DFPT Γ-point phonons, permittivity and Born charges with their ground state (12 atoms, 60 k-points, 72-point k-mesh for the field's response in a reduced basis, 192-point k-mesh for the sum of the electric susceptibility): 3.7 min on 16 vCPUs (Intel Xeon)."]}}